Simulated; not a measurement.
{"material": "amorphous Hf₀.₈Sc₀.₂O₁.₉ on GaN", "family": "amorphous insulators on GaN and silicon carbide", "design": {"channel": "GaN", "host": "Hf", "guest": "Sc", "share": 0.2, "nitrogen": 0}, "what": "one periodic stack of amorphous Hf₀.₈Sc₀.₂O₁.₉ and GaN(0001), with two interfaces", "formula": "Ga120Hf32Sc8H18N120O85", "method": "Quenched from the melt with the learned potential PET-MAD, and partly relaxed in r²SCAN with the channel's inner planes held. The barriers use this stack's line-up, HSE06 edges for the channel, and dielectric-dependent PBE0 edges for the vibrating glass. The channel is two mirrored halves, whose backs are capped with hydrogen and face each other across a gap.", "check_against_measurements": {"summary": "Barriers for holes were compared with 18 photoemission values from three groups, mostly of simple oxides on GaN. A change of insulator within one group's values was 0.63 eV off, against 1.03 eV for predicting no change, but among the metal oxides alone it was hardly better than predicting no change. Barriers for electrons failed the same check (1.6 eV off, no better than no change), and oxynitrides, the interface's own dipole and the other properties are unchecked.", "properties": {"barrier for holes": {"bar": "missed, with an error in a change of 0.63 eV, where 0.5 was allowed and predicting no change gives 1.03", "least_change_taken_as_resolved": "0.65 eV"}}, "failed": {"barrier for electrons": "an error in a change of 1.63 eV, against a bar of 0.50 and 1.60 for predicting no change"}}, "known_limit": "Against 12 measured cases on GaN and SiC, ten of this method's conduction edges were within about 0.8 eV, as often high as low. MgO's was about 3 eV too low, and that of an oxide of Al and Ti 1.5 eV too high. So a change in the barrier for electrons between insulators was no better than predicting none.", "caveats": ["By our own rule, a cell is partly crystallised if its cations' strongest Bragg peak is over half a perfect crystal's. Glassy ones have 0.15 to 0.4 of it, and some lie between.", "The hybrid's gaps of these glasses can miss those of real films by about 2 eV either way. Silica's is 9.9 eV against a measured 8.9 (Afanas'ev and Stesmans, 2000), and MgO's barriers on GaN are 2.3 eV for holes and 0.1 for electrons, against a measured 1.2 and 2.8 (Supardan and colleagues, 2019)."], "against_photoemission": "This very pair wasn't compared. In the check's HfO₂ on GaN, the barrier for holes is 0.31 eV above the median of 2 series of measurements (whose values span 1.3 eV). This design may miss by another amount.", "quench_ps": 14.1, "partly_crystallised": false, "strongest_bragg_peak_of_the_cations": 0.411, "barriers_ev": {"electrons": 1.696, "holes": 1.383}, "r2scan_gap_at_one_k_point_ev": 2.351, "largest_force_left_ev_angstrom": 0.038, "structure_from_learned_potential": {"lattice_angstrom": [[9.567, 5.524, 0.0], [-9.567, 5.524, 0.0], [0.0, 0.0, 45.361]], "sites_fractional": [["Ga", 0.9988, 0.4984, 0.6205], ["Ga", 0.1707, 0.8338, 0.618], ["Ga", 0.9979, 0.997, 0.617], ["Ga", 0.163, 0.3297, 0.6177], ["Ga", 0.3297, 0.6674, 0.6209], ["Ga", 0.3343, 0.1646, 0.6178], ["Ga", 0.4994, 0.4974, 0.6194], ["Ga", 0.662, 0.8261, 0.6207], ["Ga", 0.5019, 0.0004, 0.6164], ["Ga", 0.6666, 0.3336, 0.6173], ["Ga", 0.837, 0.6681, 0.6168], ["Ga", 0.8339, 0.1669, 0.615], ["N", 0.1644, 0.6646, 0.6048], ["N", 0.3348, 0.9993, 0.6036], ["N", 0.1651, 0.1649, 0.604], ["N", 0.3314, 0.5004, 0.606], ["N", 0.4977, 0.8297, 0.6051], ["N", 0.5003, 0.3333, 0.604], ["N", 0.6667, 0.6632, 0.6048], ["N", 0.8279, 0.9937, 0.6045], ["N", 0.6665, 0.167, 0.6031], ["N", 0.8349, 0.4996, 0.6043], ["N", 0.0042, 0.8342, 0.6037], ["N", 0.0013, 0.3351, 0.6036], ["Ga", 0.1664, 0.666, 0.5618], ["Ga", 0.3333, 0.9999, 0.5609], ["Ga", 0.1667, 0.1667, 0.5611], ["Ga", 0.3334, 0.5007, 0.5621], ["Ga", 0.4996, 0.832, 0.5618], ["Ga", 0.5002, 0.3337, 0.5612], ["Ga", 0.6664, 0.6662, 0.5616], ["Ga", 0.8319, 0.998, 0.5613], ["Ga", 0.6662, 0.1668, 0.5604], ["Ga", 0.8342, 0.4999, 0.5614], ["Ga", 0.001, 0.8334, 0.5609], ["Ga", 0.0009, 0.3347, 0.5609], ["N", 0.0, 0.5, 0.5472], ["N", 0.1667, 0.8333, 0.5472], ["N", 0.0, 0.0, 0.5472], ["N", 0.1667, 0.3333, 0.5472], ["N", 0.3333, 0.6667, 0.5472], ["N", 0.3333, 0.1667, 0.5472], ["N", 0.5, 0.5, 0.5472], ["N", 0.6667, 0.8333, 0.5472], ["N", 0.5, 0.0, 0.5472], ["N", 0.6667, 0.3333, 0.5472], ["N", 0.8333, 0.6667, 0.5472], ["N", 0.8333, 0.1667, 0.5472], ["Ga", 0.0, 0.5, 0.504], ["Ga", 0.1667, 0.8333, 0.504], ["Ga", 0.0, 0.0, 0.504], ["Ga", 0.1667, 0.3333, 0.504], ["Ga", 0.3333, 0.6667, 0.504], ["Ga", 0.3333, 0.1667, 0.504], ["Ga", 0.5, 0.5, 0.504], ["Ga", 0.6667, 0.8333, 0.504], ["Ga", 0.5, 0.0, 0.504], ["Ga", 0.6667, 0.3333, 0.504], ["Ga", 0.8333, 0.6667, 0.504], ["Ga", 0.8333, 0.1667, 0.504], ["N", 0.1667, 0.6667, 0.4899], ["N", 0.3333, 1.0, 0.4899], ["N", 0.1667, 0.1667, 0.4899], ["N", 0.3333, 0.5, 0.4899], ["N", 0.5, 0.8333, 0.4899], ["N", 0.5, 0.3333, 0.4899], ["N", 0.6667, 0.6667, 0.4899], ["N", 0.8333, 1.0, 0.4899], ["N", 0.6667, 0.1667, 0.4899], ["N", 0.8333, 0.5, 0.4899], ["N", 0.0, 0.8333, 0.4899], ["N", 1.0, 0.3333, 0.4899], ["Ga", 0.1667, 0.6667, 0.4468], ["Ga", 0.3333, 1.0, 0.4468], ["Ga", 0.1667, 0.1667, 0.4468], ["Ga", 0.3333, 0.5, 0.4468], ["Ga", 0.5, 0.8333, 0.4468], ["Ga", 0.5, 0.3333, 0.4468], ["Ga", 0.6667, 0.6667, 0.4468], ["Ga", 0.8333, 1.0, 0.4468], ["Ga", 0.6667, 0.1667, 0.4468], ["Ga", 0.8333, 0.5, 0.4468], ["Ga", 0.0, 0.8333, 0.4468], ["Ga", 1.0, 0.3333, 0.4468], ["N", 0.0, 0.5, 0.4327], ["N", 0.1667, 0.8333, 0.4327], ["N", 0.0, 0.0, 0.4327], ["N", 0.1667, 0.3333, 0.4327], ["N", 0.3333, 0.6667, 0.4327], ["N", 0.3333, 0.1667, 0.4327], ["N", 0.5, 0.5, 0.4327], ["N", 0.6667, 0.8333, 0.4327], ["N", 0.5, 0.0, 0.4327], ["N", 0.6667, 0.3333, 0.4327], ["N", 0.8333, 0.6667, 0.4327], ["N", 0.8333, 0.1667, 0.4327], ["Ga", 0.0, 0.5, 0.3895], ["Ga", 0.1667, 0.8333, 0.3895], ["Ga", 0.0, 0.0, 0.3895], ["Ga", 0.1667, 0.3333, 0.3895], ["Ga", 0.3333, 0.6667, 0.3895], ["Ga", 0.3333, 0.1667, 0.3895], ["Ga", 0.5, 0.5, 0.3895], ["Ga", 0.6667, 0.8333, 0.3895], ["Ga", 0.5, 0.0, 0.3895], ["Ga", 0.6667, 0.3333, 0.3895], ["Ga", 0.8333, 0.6667, 0.3895], ["Ga", 0.8333, 0.1667, 0.3895], ["N", 0.1667, 0.6667, 0.3754], ["N", 0.3333, 1.0, 0.3754], ["N", 0.1667, 0.1667, 0.3754], ["N", 0.3333, 0.5, 0.3754], ["N", 0.5, 0.8333, 0.3754], ["N", 0.5, 0.3333, 0.3754], ["N", 0.6667, 0.6667, 0.3754], ["N", 0.8333, 1.0, 0.3754], ["N", 0.6667, 0.1667, 0.3754], ["N", 0.8333, 0.5, 0.3754], ["N", 0.0, 0.8333, 0.3754], ["N", 1.0, 0.3333, 0.3754], ["H", 0.3333, 1.0, 0.3529], ["H", 0.1667, 0.1667, 0.3529], ["H", 0.3333, 0.5, 0.3529], ["H", 0.5, 0.8333, 0.3529], ["H", 0.6667, 0.6667, 0.3529], ["H", 0.6667, 0.1667, 0.3529], ["H", 0.8333, 0.5, 0.3529], ["H", 0.0, 0.8333, 0.3529], ["H", 1.0, 0.3333, 0.3529], ["Ga", 0.0015, 0.4934, 0.0015], ["Ga", 0.1579, 0.8217, 0.9992], ["Ga", 0.9997, 0.9927, 0.0029], ["Ga", 0.1636, 0.326, 0.0023], ["Ga", 0.3314, 0.6599, 0.9988], ["Ga", 0.3331, 0.1602, 0.9987], ["Ga", 0.4968, 0.4913, 0.0002], ["Ga", 0.665, 0.8276, 0.998], ["Ga", 0.4978, 0.9904, 0.9977], ["Ga", 0.6672, 0.3265, 0.9994], ["Ga", 0.8252, 0.6583, 0.9998], ["Ga", 0.8345, 0.1599, 0.0003], ["N", 0.1673, 0.6616, 0.0141], ["N", 0.3293, 0.9894, 0.0124], ["N", 0.1689, 0.1605, 0.0149], ["N", 0.3321, 0.4956, 0.0142], ["N", 0.4973, 0.8268, 0.013], ["N", 0.5009, 0.3267, 0.0138], ["N", 0.6613, 0.6608, 0.014], ["N", 0.8305, 0.9922, 0.0142], ["N", 0.6641, 0.1578, 0.0131], ["N", 0.832, 0.4944, 0.0133], ["N", 0.9938, 0.8222, 0.0148], ["N", 0.9975, 0.3266, 0.0158], ["Ga", 0.1676, 0.6666, 0.0571], ["Ga", 0.3331, 0.9984, 0.0562], ["Ga", 0.1679, 0.1661, 0.0576], ["Ga", 0.3338, 0.5004, 0.0572], ["Ga", 0.4997, 0.8328, 0.0564], ["Ga", 0.5001, 0.3324, 0.0569], ["Ga", 0.6661, 0.6665, 0.0569], ["Ga", 0.8323, 0.9988, 0.0572], ["Ga", 0.666, 0.1652, 0.0566], ["Ga", 0.8329, 0.4994, 0.0569], ["Ga", 0.9994, 0.8314, 0.0575], ["Ga", 0.9994, 0.3323, 0.058], ["N", 0.0, 0.5, 0.0714], ["N", 0.1667, 0.8333, 0.0714], ["N", 0.0, 0.0, 0.0714], ["N", 0.1667, 0.3333, 0.0714], ["N", 0.3333, 0.6667, 0.0714], ["N", 0.3333, 0.1667, 0.0714], ["N", 0.5, 0.5, 0.0714], ["N", 0.6667, 0.8333, 0.0714], ["N", 0.5, 0.0, 0.0714], ["N", 0.6667, 0.3333, 0.0714], ["N", 0.8333, 0.6667, 0.0714], ["N", 0.8333, 0.1667, 0.0714], ["Ga", 0.0, 0.5, 0.1145], ["Ga", 0.1667, 0.8333, 0.1145], ["Ga", 0.0, 0.0, 0.1145], ["Ga", 0.1667, 0.3333, 0.1145], ["Ga", 0.3333, 0.6667, 0.1145], ["Ga", 0.3333, 0.1667, 0.1145], ["Ga", 0.5, 0.5, 0.1145], ["Ga", 0.6667, 0.8333, 0.1145], ["Ga", 0.5, 0.0, 0.1145], ["Ga", 0.6667, 0.3333, 0.1145], ["Ga", 0.8333, 0.6667, 0.1145], ["Ga", 0.8333, 0.1667, 0.1145], ["N", 0.1667, 0.6667, 0.1286], ["N", 0.3333, 1.0, 0.1286], ["N", 0.1667, 0.1667, 0.1286], ["N", 0.3333, 0.5, 0.1286], ["N", 0.5, 0.8333, 0.1286], ["N", 0.5, 0.3333, 0.1286], ["N", 0.6667, 0.6667, 0.1286], ["N", 0.8333, 1.0, 0.1286], ["N", 0.6667, 0.1667, 0.1286], ["N", 0.8333, 0.5, 0.1286], ["N", 0.0, 0.8333, 0.1286], ["N", 1.0, 0.3333, 0.1286], ["Ga", 0.1667, 0.6667, 0.1718], ["Ga", 0.3333, 1.0, 0.1718], ["Ga", 0.1667, 0.1667, 0.1718], ["Ga", 0.3333, 0.5, 0.1718], ["Ga", 0.5, 0.8333, 0.1718], ["Ga", 0.5, 0.3333, 0.1718], ["Ga", 0.6667, 0.6667, 0.1718], ["Ga", 0.8333, 1.0, 0.1718], ["Ga", 0.6667, 0.1667, 0.1718], ["Ga", 0.8333, 0.5, 0.1718], ["Ga", 0.0, 0.8333, 0.1718], ["Ga", 1.0, 0.3333, 0.1718], ["N", 0.0, 0.5, 0.1859], ["N", 0.1667, 0.8333, 0.1859], ["N", 0.0, 0.0, 0.1859], ["N", 0.1667, 0.3333, 0.1859], ["N", 0.3333, 0.6667, 0.1859], ["N", 0.3333, 0.1667, 0.1859], ["N", 0.5, 0.5, 0.1859], ["N", 0.6667, 0.8333, 0.1859], ["N", 0.5, 0.0, 0.1859], ["N", 0.6667, 0.3333, 0.1859], ["N", 0.8333, 0.6667, 0.1859], ["N", 0.8333, 0.1667, 0.1859], ["Ga", 0.0, 0.5, 0.229], ["Ga", 0.1667, 0.8333, 0.229], ["Ga", 0.0, 0.0, 0.229], ["Ga", 0.1667, 0.3333, 0.229], ["Ga", 0.3333, 0.6667, 0.229], ["Ga", 0.3333, 0.1667, 0.229], ["Ga", 0.5, 0.5, 0.229], ["Ga", 0.6667, 0.8333, 0.229], ["Ga", 0.5, 0.0, 0.229], ["Ga", 0.6667, 0.3333, 0.229], ["Ga", 0.8333, 0.6667, 0.229], ["Ga", 0.8333, 0.1667, 0.229], ["N", 0.1667, 0.6667, 0.2431], ["N", 0.3333, 1.0, 0.2431], ["N", 0.1667, 0.1667, 0.2431], ["N", 0.3333, 0.5, 0.2431], ["N", 0.5, 0.8333, 0.2431], ["N", 0.5, 0.3333, 0.2431], ["N", 0.6667, 0.6667, 0.2431], ["N", 0.8333, 1.0, 0.2431], ["N", 0.6667, 0.1667, 0.2431], ["N", 0.8333, 0.5, 0.2431], ["N", 0.0, 0.8333, 0.2431], ["N", 1.0, 0.3333, 0.2431], ["H", 0.3333, 1.0, 0.2656], ["H", 0.1667, 0.1667, 0.2656], ["H", 0.3333, 0.5, 0.2656], ["H", 0.5, 0.8333, 0.2656], ["H", 0.6667, 0.6667, 0.2656], ["H", 0.6667, 0.1667, 0.2656], ["H", 0.8333, 0.5, 0.2656], ["H", 0.0, 0.8333, 0.2656], ["H", 1.0, 0.3333, 0.2656], ["O", 0.7149, 0.1467, 0.7589], ["O", 0.0086, 0.984, 0.9626], ["O", 0.9183, 0.8783, 0.7155], ["O", 0.4155, 0.3213, 0.718], ["Sc", 0.3314, 0.2349, 0.8814], ["O", 0.5174, 0.628, 0.8422], ["Hf", 0.2845, 0.0979, 0.8163], ["Hf", 0.0198, 0.8347, 0.6819], ["O", 0.3478, 0.3051, 0.8029], ["O", 0.7864, 0.9332, 0.8485], ["O", 0.3916, 0.8505, 0.8481], ["O", 0.8387, 0.1758, 0.6555], ["O", 0.4513, 0.2252, 0.8457], ["O", 0.2612, 0.9154, 0.717], ["Hf", 0.3667, 0.6828, 0.7543], ["O", 0.9989, 0.6101, 0.805], ["Hf", 0.3162, 0.3039, 0.6825], ["Hf", 0.363, 0.8688, 0.6857], ["O", 0.5331, 0.0518, 0.7126], ["O", 0.1893, 0.5068, 0.9077], ["O", 0.9825, 0.9817, 0.6581], ["O", 0.6622, 0.1339, 0.8476], ["O", 0.3301, 0.497, 0.701], ["Hf", 0.1121, 0.3511, 0.8759], ["Sc", 0.3066, 0.4618, 0.936], ["O", 0.3964, 0.6959, 0.8028], ["O", 0.7588, 0.3382, 0.7114], ["Hf", 0.5148, 0.8129, 0.928], ["Hf", 0.6313, 0.1082, 0.8036], ["Sc", 0.8591, 0.9985, 0.805], ["O", 0.9739, 0.6611, 0.7076], ["O", 0.5081, 0.9882, 0.9549], ["O", 0.0017, 0.4926, 0.6611], ["Hf", 0.1468, 0.4894, 0.6878], ["O", 0.1637, 0.4899, 0.8226], ["O", 0.9444, 0.2367, 0.9081], ["Hf", 0.0359, 0.6318, 0.7494], ["O", 0.9478, 0.5152, 0.9105], ["O", 0.4786, 0.4806, 0.66], ["Hf", 0.344, 0.3137, 0.7582], ["Sc", 0.8017, 0.1117, 0.8754], ["O", 0.8653, 0.1762, 0.9601], ["O", 0.4373, 0.0642, 0.797], ["O", 0.9543, 0.4247, 0.7624], ["O", 0.5443, 0.3666, 0.9027], ["O", 0.2163, 0.7134, 0.7724], ["O", 0.8714, 0.0212, 0.7561], ["O", 0.0143, 0.3039, 0.7097], ["Hf", 0.9397, 0.3994, 0.8164], ["O", 0.8072, 0.5554, 0.7557], ["O", 0.964, 0.9705, 0.909], ["O", 0.1264, 0.686, 0.8593], ["O", 0.6825, 0.3336, 0.658], ["Sc", 0.027, 0.1486, 0.9371], ["O", 0.6499, 0.8282, 0.9578], ["Hf", 0.6524, 0.9541, 0.737], ["O", 0.8096, 0.6753, 0.9037], ["Sc", 0.9562, 0.2436, 0.7552], ["Sc", 0.7935, 0.5112, 0.6861], ["O", 0.9287, 0.7744, 0.8484], ["O", 0.0018, 0.1523, 0.8604], ["O", 0.6197, 0.7525, 0.7412], ["Hf", 0.5698, 0.8241, 0.845], ["O", 0.0191, 0.8128, 0.7592], ["O", 0.4641, 0.7854, 0.7103], ["O", 0.4847, 0.4738, 0.9595], ["Hf", 0.9651, 0.1331, 0.6834], ["O", 0.3222, 0.6521, 0.9566], ["O", 0.1416, 0.3097, 0.66], ["O", 0.3278, 0.8013, 0.9108], ["O", 0.3353, 0.1739, 0.6573], ["O", 0.6936, 0.2174, 0.905], ["O", 0.1342, 0.2341, 0.7576], ["O", 0.7732, 0.4616, 0.8551], ["O", 0.1074, 0.7771, 0.9594], ["O", 0.1931, 0.88, 0.8146], ["O", 0.6841, 0.5995, 0.7067], ["O", 0.8056, 0.7856, 0.789], ["O", 0.7366, 0.323, 0.8011], ["Hf", 0.9623, 0.8182, 0.9356], ["O", 0.2852, 0.3687, 0.8556], ["Hf", 0.6836, 0.1749, 0.6817], ["O", 0.164, 0.3162, 0.9622], ["O", 0.472, 0.9001, 0.7599], ["Hf", 0.7892, 0.7239, 0.7449], ["Hf", 0.6274, 0.554, 0.9266], ["O", 0.6841, 0.314, 0.9577], ["Hf", 0.1434, 0.6443, 0.9308], ["O", 0.0145, 0.4847, 0.961], ["Hf", 0.4055, 0.039, 0.7489], ["Hf", 0.3557, 0.4928, 0.8181], ["Hf", 0.5079, 0.1523, 0.9356], ["Hf", 0.5364, 0.6453, 0.6912], ["O", 0.8712, 0.6829, 0.6574], ["O", 0.5222, 0.2528, 0.7561], ["O", 0.5117, 0.0123, 0.6578], ["O", 0.054, 0.0096, 0.8059], ["Hf", 0.229, 0.7126, 0.8185], ["O", 0.3028, 0.6769, 0.6619], ["O", 0.5023, 0.6256, 0.914], ["O", 0.1289, 0.123, 0.7056], ["O", 0.4023, 0.0844, 0.8969], ["O", 0.1882, 0.8531, 0.6596], ["O", 0.6134, 0.9085, 0.8898], ["Sc", 0.9831, 0.9666, 0.8662], ["Hf", 0.6251, 0.2811, 0.8687], ["Hf", 0.9799, 0.7895, 0.806], ["O", 0.9077, 0.2098, 0.8011], ["O", 0.7701, 0.0541, 0.7022], ["Hf", 0.9274, 0.6248, 0.8756], ["O", 0.626, 0.7795, 0.6597], ["O", 0.9377, 0.347, 0.8576], ["Hf", 0.8599, 0.3277, 0.9351], ["O", 0.0884, 0.7955, 0.9043], ["O", 0.1845, 0.6088, 0.724], ["O", 0.6487, 0.9373, 0.8053], ["O", 0.208, 0.272, 0.9086], ["O", 0.3657, 0.157, 0.9591], ["Hf", 0.0617, 0.025, 0.7463], ["O", 0.2559, 0.0869, 0.7638], ["Hf", 0.7265, 0.3484, 0.7557], ["O", 0.371, 0.5058, 0.7681], ["O", 0.2005, 0.039, 0.8602], ["O", 0.7976, 0.6585, 0.9587], ["Hf", 0.2726, 0.8868, 0.8785]]}, "structure_after_r2scan": {"lattice_angstrom": [[9.567, 5.524, 0.0], [-9.567, 5.524, 0.0], [0.0, 0.0, 45.361]], "sites_fractional": [["Ga", 0.0005, 0.5008, 0.6192], ["Ga", 0.1698, 0.8357, 0.6196], ["Ga", 0.9967, 0.0009, 0.6168], ["Ga", 0.1624, 0.3316, 0.6179], ["Ga", 0.3328, 0.6688, 0.6207], ["Ga", 0.3327, 0.167, 0.6175], ["Ga", 0.4981, 0.4984, 0.6194], ["Ga", 0.6633, 0.8309, 0.6198], ["Ga", 0.4992, 0.001, 0.6187], ["Ga", 0.6659, 0.3371, 0.6175], ["Ga", 0.8333, 0.6681, 0.6166], ["Ga", 0.8316, 0.1701, 0.6149], ["N", 0.168, 0.6696, 0.6052], ["N", 0.3331, 0.0001, 0.6044], ["N", 0.1641, 0.1668, 0.6037], ["N", 0.3313, 0.501, 0.6057], ["N", 0.498, 0.8336, 0.6051], ["N", 0.4995, 0.3354, 0.6038], ["N", 0.6646, 0.665, 0.6045], ["N", 0.8281, 0.9983, 0.6041], ["N", 0.6627, 0.1682, 0.6038], ["N", 0.8351, 0.5018, 0.6042], ["N", 0.003, 0.8357, 0.6046], ["N", 0.0006, 0.3359, 0.6031], ["Ga", 0.1674, 0.6673, 0.562], ["Ga", 0.3332, 0.9996, 0.5615], ["Ga", 0.1665, 0.1671, 0.561], ["Ga", 0.3333, 0.5007, 0.562], ["Ga", 0.4995, 0.8331, 0.5619], ["Ga", 0.5001, 0.3341, 0.5612], ["Ga", 0.6658, 0.6663, 0.5615], ["Ga", 0.832, 0.9989, 0.5611], ["Ga", 0.6652, 0.1666, 0.5609], ["Ga", 0.834, 0.5, 0.5613], ["Ga", 0.0013, 0.8338, 0.5613], ["Ga", 0.0009, 0.3345, 0.5607], ["N", 0.0, 0.5, 0.5472], ["N", 0.1667, 0.8333, 0.5472], ["N", 0.0, 0.0, 0.5472], ["N", 0.1667, 0.3333, 0.5472], ["N", 0.3333, 0.6667, 0.5472], ["N", 0.3333, 0.1667, 0.5472], ["N", 0.5, 0.5, 0.5472], ["N", 0.6667, 0.8333, 0.5472], ["N", 0.5, 0.0, 0.5472], ["N", 0.6667, 0.3333, 0.5472], ["N", 0.8333, 0.6667, 0.5472], ["N", 0.8333, 0.1667, 0.5472], ["Ga", 0.0, 0.5, 0.504], ["Ga", 0.1667, 0.8333, 0.504], ["Ga", 0.0, 0.0, 0.504], ["Ga", 0.1667, 0.3333, 0.504], ["Ga", 0.3333, 0.6667, 0.504], ["Ga", 0.3333, 0.1667, 0.504], ["Ga", 0.5, 0.5, 0.504], ["Ga", 0.6667, 0.8333, 0.504], ["Ga", 0.5, 0.0, 0.504], ["Ga", 0.6667, 0.3333, 0.504], ["Ga", 0.8333, 0.6667, 0.504], ["Ga", 0.8333, 0.1667, 0.504], ["N", 0.1667, 0.6667, 0.4899], ["N", 0.3333, 1.0, 0.4899], ["N", 0.1667, 0.1667, 0.4899], ["N", 0.3333, 0.5, 0.4899], ["N", 0.5, 0.8333, 0.4899], ["N", 0.5, 0.3333, 0.4899], ["N", 0.6667, 0.6667, 0.4899], ["N", 0.8333, 1.0, 0.4899], ["N", 0.6667, 0.1667, 0.4899], ["N", 0.8333, 0.5, 0.4899], ["N", 0.0, 0.8333, 0.4899], ["N", 1.0, 0.3333, 0.4899], ["Ga", 0.1667, 0.6667, 0.4468], ["Ga", 0.3333, 1.0, 0.4468], ["Ga", 0.1667, 0.1667, 0.4468], ["Ga", 0.3333, 0.5, 0.4468], ["Ga", 0.5, 0.8333, 0.4468], ["Ga", 0.5, 0.3333, 0.4468], ["Ga", 0.6667, 0.6667, 0.4468], ["Ga", 0.8333, 1.0, 0.4468], ["Ga", 0.6667, 0.1667, 0.4468], ["Ga", 0.8333, 0.5, 0.4468], ["Ga", 0.0, 0.8333, 0.4468], ["Ga", 1.0, 0.3333, 0.4468], ["N", 0.0, 0.5, 0.4327], ["N", 0.1667, 0.8333, 0.4327], ["N", 0.0, 0.0, 0.4327], ["N", 0.1667, 0.3333, 0.4327], ["N", 0.3333, 0.6667, 0.4327], ["N", 0.3333, 0.1667, 0.4327], ["N", 0.5, 0.5, 0.4327], ["N", 0.6667, 0.8333, 0.4327], ["N", 0.5, 0.0, 0.4327], ["N", 0.6667, 0.3333, 0.4327], ["N", 0.8333, 0.6667, 0.4327], ["N", 0.8333, 0.1667, 0.4327], ["Ga", 0.0, 0.5, 0.3895], ["Ga", 0.1667, 0.8333, 0.3895], ["Ga", 0.0, 0.0, 0.3895], ["Ga", 0.1667, 0.3333, 0.3895], ["Ga", 0.3333, 0.6667, 0.3895], ["Ga", 0.3333, 0.1667, 0.3895], ["Ga", 0.5, 0.5, 0.3895], ["Ga", 0.6667, 0.8333, 0.3895], ["Ga", 0.5, 0.0, 0.3895], ["Ga", 0.6667, 0.3333, 0.3895], ["Ga", 0.8333, 0.6667, 0.3895], ["Ga", 0.8333, 0.1667, 0.3895], ["N", 0.1667, 0.6667, 0.3754], ["N", 0.3333, 1.0, 0.3754], ["N", 0.1667, 0.1667, 0.3754], ["N", 0.3333, 0.5, 0.3754], ["N", 0.5, 0.8333, 0.3754], ["N", 0.5, 0.3333, 0.3754], ["N", 0.6667, 0.6667, 0.3754], ["N", 0.8333, 1.0, 0.3754], ["N", 0.6667, 0.1667, 0.3754], ["N", 0.8333, 0.5, 0.3754], ["N", 0.0, 0.8333, 0.3754], ["N", 1.0, 0.3333, 0.3754], ["H", 0.3333, 1.0, 0.3529], ["H", 0.1667, 0.1667, 0.3529], ["H", 0.3333, 0.5, 0.3529], ["H", 0.5, 0.8333, 0.3529], ["H", 0.6667, 0.6667, 0.3529], ["H", 0.6667, 0.1667, 0.3529], ["H", 0.8333, 0.5, 0.3529], ["H", 0.0, 0.8333, 0.3529], ["H", 1.0, 0.3333, 0.3529], ["Ga", 0.0054, 0.5002, 0.0021], ["Ga", 0.161, 0.8289, 0.9998], ["Ga", 0.0024, 0.9992, 0.0027], ["Ga", 0.1666, 0.332, 0.0025], ["Ga", 0.3346, 0.6667, 0.9994], ["Ga", 0.3367, 0.1666, 0.9992], ["Ga", 0.5003, 0.4979, 0.0004], ["Ga", 0.6679, 0.8336, 0.9982], ["Ga", 0.5012, 0.997, 0.9982], ["Ga", 0.6709, 0.3335, 0.0003], ["Ga", 0.8293, 0.6659, 0.9998], ["Ga", 0.8373, 0.1664, 0.0002], ["N", 0.1706, 0.6683, 0.0145], ["N", 0.3326, 0.9956, 0.0127], ["N", 0.1717, 0.1661, 0.0149], ["N", 0.3352, 0.5014, 0.0143], ["N", 0.5008, 0.8329, 0.0133], ["N", 0.5041, 0.3331, 0.0141], ["N", 0.6647, 0.6669, 0.0141], ["N", 0.8334, 0.9986, 0.0142], ["N", 0.6672, 0.164, 0.0134], ["N", 0.8359, 0.5017, 0.0136], ["N", 0.9969, 0.8292, 0.015], ["N", 0.0006, 0.3323, 0.0159], ["Ga", 0.1679, 0.6674, 0.0573], ["Ga", 0.3334, 0.9993, 0.0563], ["Ga", 0.168, 0.1667, 0.0576], ["Ga", 0.334, 0.501, 0.0572], ["Ga", 0.5002, 0.8335, 0.0565], ["Ga", 0.5005, 0.3333, 0.0571], ["Ga", 0.6664, 0.6672, 0.0569], ["Ga", 0.8325, 0.9995, 0.0571], ["Ga", 0.6665, 0.1659, 0.0567], ["Ga", 0.8334, 0.5005, 0.057], ["Ga", 0.9995, 0.8322, 0.0575], ["Ga", 0.9998, 0.3329, 0.058], ["N", 0.0, 0.5, 0.0714], ["N", 0.1667, 0.8333, 0.0714], ["N", 0.0, 0.0, 0.0714], ["N", 0.1667, 0.3333, 0.0714], ["N", 0.3333, 0.6667, 0.0714], ["N", 0.3333, 0.1667, 0.0714], ["N", 0.5, 0.5, 0.0714], ["N", 0.6667, 0.8333, 0.0714], ["N", 0.5, 0.0, 0.0714], ["N", 0.6667, 0.3333, 0.0714], ["N", 0.8333, 0.6667, 0.0714], ["N", 0.8333, 0.1667, 0.0714], ["Ga", 0.0, 0.5, 0.1145], ["Ga", 0.1667, 0.8333, 0.1145], ["Ga", 0.0, 0.0, 0.1145], ["Ga", 0.1667, 0.3333, 0.1145], ["Ga", 0.3333, 0.6667, 0.1145], ["Ga", 0.3333, 0.1667, 0.1145], ["Ga", 0.5, 0.5, 0.1145], ["Ga", 0.6667, 0.8333, 0.1145], ["Ga", 0.5, 0.0, 0.1145], ["Ga", 0.6667, 0.3333, 0.1145], ["Ga", 0.8333, 0.6667, 0.1145], ["Ga", 0.8333, 0.1667, 0.1145], ["N", 0.1667, 0.6667, 0.1286], ["N", 0.3333, 1.0, 0.1286], ["N", 0.1667, 0.1667, 0.1286], ["N", 0.3333, 0.5, 0.1286], ["N", 0.5, 0.8333, 0.1286], ["N", 0.5, 0.3333, 0.1286], ["N", 0.6667, 0.6667, 0.1286], ["N", 0.8333, 1.0, 0.1286], ["N", 0.6667, 0.1667, 0.1286], ["N", 0.8333, 0.5, 0.1286], ["N", 0.0, 0.8333, 0.1286], ["N", 1.0, 0.3333, 0.1286], ["Ga", 0.1667, 0.6667, 0.1718], ["Ga", 0.3333, 1.0, 0.1718], ["Ga", 0.1667, 0.1667, 0.1718], ["Ga", 0.3333, 0.5, 0.1718], ["Ga", 0.5, 0.8333, 0.1718], ["Ga", 0.5, 0.3333, 0.1718], ["Ga", 0.6667, 0.6667, 0.1718], ["Ga", 0.8333, 1.0, 0.1718], ["Ga", 0.6667, 0.1667, 0.1718], ["Ga", 0.8333, 0.5, 0.1718], ["Ga", 0.0, 0.8333, 0.1718], ["Ga", 1.0, 0.3333, 0.1718], ["N", 0.0, 0.5, 0.1859], ["N", 0.1667, 0.8333, 0.1859], ["N", 0.0, 0.0, 0.1859], ["N", 0.1667, 0.3333, 0.1859], ["N", 0.3333, 0.6667, 0.1859], ["N", 0.3333, 0.1667, 0.1859], ["N", 0.5, 0.5, 0.1859], ["N", 0.6667, 0.8333, 0.1859], ["N", 0.5, 0.0, 0.1859], ["N", 0.6667, 0.3333, 0.1859], ["N", 0.8333, 0.6667, 0.1859], ["N", 0.8333, 0.1667, 0.1859], ["Ga", 0.0, 0.5, 0.229], ["Ga", 0.1667, 0.8333, 0.229], ["Ga", 0.0, 0.0, 0.229], ["Ga", 0.1667, 0.3333, 0.229], ["Ga", 0.3333, 0.6667, 0.229], ["Ga", 0.3333, 0.1667, 0.229], ["Ga", 0.5, 0.5, 0.229], ["Ga", 0.6667, 0.8333, 0.229], ["Ga", 0.5, 0.0, 0.229], ["Ga", 0.6667, 0.3333, 0.229], ["Ga", 0.8333, 0.6667, 0.229], ["Ga", 0.8333, 0.1667, 0.229], ["N", 0.1667, 0.6667, 0.2431], ["N", 0.3333, 1.0, 0.2431], ["N", 0.1667, 0.1667, 0.2431], ["N", 0.3333, 0.5, 0.2431], ["N", 0.5, 0.8333, 0.2431], ["N", 0.5, 0.3333, 0.2431], ["N", 0.6667, 0.6667, 0.2431], ["N", 0.8333, 1.0, 0.2431], ["N", 0.6667, 0.1667, 0.2431], ["N", 0.8333, 0.5, 0.2431], ["N", 0.0, 0.8333, 0.2431], ["N", 1.0, 0.3333, 0.2431], ["H", 0.3333, 1.0, 0.2656], ["H", 0.1667, 0.1667, 0.2656], ["H", 0.3333, 0.5, 0.2656], ["H", 0.5, 0.8333, 0.2656], ["H", 0.6667, 0.6667, 0.2656], ["H", 0.6667, 0.1667, 0.2656], ["H", 0.8333, 0.5, 0.2656], ["H", 0.0, 0.8333, 0.2656], ["H", 1.0, 0.3333, 0.2656], ["O", 0.734, 0.1863, 0.7602], ["O", 0.0124, 0.9968, 0.9624], ["O", 0.9189, 0.9011, 0.7153], ["O", 0.3897, 0.2627, 0.7192], ["Sc", 0.3416, 0.2547, 0.8826], ["O", 0.5296, 0.6504, 0.844], ["Hf", 0.2961, 0.1245, 0.817], ["Hf", 0.0012, 0.8374, 0.6806], ["O", 0.3514, 0.3272, 0.8031], ["O", 0.7938, 0.951, 0.8488], ["O", 0.4078, 0.8824, 0.8482], ["O", 0.8323, 0.1857, 0.6552], ["O", 0.4616, 0.2507, 0.8467], ["O", 0.2628, 0.9345, 0.7217], ["Hf", 0.4181, 0.7271, 0.7606], ["O", 0.02, 0.6422, 0.8047], ["Hf", 0.3139, 0.3018, 0.684], ["Hf", 0.3508, 0.8697, 0.6913], ["O", 0.5328, 0.0701, 0.7137], ["O", 0.1968, 0.5233, 0.9088], ["O", 0.9755, 0.9901, 0.6577], ["O", 0.684, 0.1655, 0.8486], ["O", 0.3271, 0.4865, 0.7047], ["Hf", 0.1177, 0.3709, 0.8767], ["Sc", 0.3142, 0.4754, 0.9366], ["O", 0.4291, 0.7387, 0.8057], ["O", 0.7442, 0.3567, 0.712], ["Hf", 0.5207, 0.8256, 0.9282], ["Hf", 0.6472, 0.1451, 0.8045], ["Sc", 0.8799, 0.0366, 0.8063], ["O", 0.9428, 0.6727, 0.7087], ["O", 0.5151, 0.9999, 0.9558], ["O", 0.0202, 0.502, 0.6588], ["Hf", 0.153, 0.5016, 0.687], ["O", 0.1901, 0.5258, 0.8193], ["O", 0.9521, 0.2559, 0.9082], ["Hf", 0.0584, 0.6727, 0.7465], ["O", 0.9571, 0.5353, 0.9118], ["O", 0.4811, 0.4862, 0.6606], ["Hf", 0.3663, 0.3458, 0.7584], ["Sc", 0.7989, 0.1166, 0.8779], ["O", 0.8717, 0.1899, 0.9602], ["O", 0.4557, 0.1047, 0.7971], ["O", 0.9727, 0.4646, 0.7587], ["O", 0.5503, 0.3836, 0.9044], ["O", 0.2349, 0.7179, 0.77], ["O", 0.8951, 0.0605, 0.7562], ["O", 0.0156, 0.32, 0.709], ["Hf", 0.9687, 0.4356, 0.8153], ["O", 0.8145, 0.5906, 0.7593], ["O", 0.9748, 0.9889, 0.908], ["O", 0.1453, 0.7159, 0.8581], ["O", 0.6755, 0.3454, 0.6583], ["Sc", 0.0336, 0.1627, 0.9369], ["O", 0.6549, 0.8383, 0.958], ["Hf", 0.6715, 0.9965, 0.7404], ["O", 0.8203, 0.6915, 0.9039], ["Sc", 0.981, 0.2812, 0.7546], ["Sc", 0.7544, 0.5212, 0.6885], ["O", 0.9445, 0.7947, 0.8491], ["O", 0.999, 0.1752, 0.86], ["O", 0.6371, 0.8032, 0.751], ["Hf", 0.5804, 0.8463, 0.8433], ["O", 0.0305, 0.8442, 0.7589], ["O", 0.4678, 0.795, 0.7131], ["O", 0.4942, 0.4909, 0.9598], ["Hf", 0.9598, 0.1458, 0.6827], ["O", 0.3295, 0.6655, 0.9574], ["O", 0.143, 0.314, 0.6597], ["O", 0.3374, 0.8185, 0.9116], ["O", 0.3302, 0.1778, 0.6568], ["O", 0.7023, 0.2337, 0.9062], ["O", 0.1565, 0.2671, 0.7555], ["O", 0.7716, 0.484, 0.8582], ["O", 0.1141, 0.7918, 0.9599], ["O", 0.2095, 0.9078, 0.8119], ["O", 0.6591, 0.6219, 0.7107], ["O", 0.8259, 0.8252, 0.79], ["O", 0.7626, 0.3583, 0.8022], ["Hf", 0.9703, 0.8336, 0.9348], ["O", 0.2914, 0.389, 0.8563], ["Hf", 0.6758, 0.1866, 0.6819], ["O", 0.1715, 0.3273, 0.9625], ["O", 0.4878, 0.943, 0.7617], ["Hf", 0.7951, 0.7545, 0.7465], ["Hf", 0.6365, 0.5737, 0.9265], ["O", 0.6928, 0.3263, 0.9589], ["Hf", 0.1522, 0.6613, 0.9316], ["O", 0.0245, 0.4979, 0.9618], ["Hf", 0.4183, 0.0846, 0.7489], ["Hf", 0.3699, 0.5139, 0.8197], ["Hf", 0.5178, 0.1654, 0.9367], ["Hf", 0.5163, 0.6574, 0.6876], ["O", 0.8504, 0.6817, 0.6575], ["O", 0.542, 0.306, 0.7603], ["O", 0.5032, 0.0117, 0.66], ["O", 0.0648, 0.0342, 0.8124], ["Hf", 0.2465, 0.7461, 0.8177], ["O", 0.3309, 0.6711, 0.6625], ["O", 0.5065, 0.6398, 0.9142], ["O", 0.1245, 0.1387, 0.7038], ["O", 0.4178, 0.1059, 0.8976], ["O", 0.1773, 0.849, 0.662], ["O", 0.621, 0.9261, 0.8904], ["Sc", 0.9963, 0.9909, 0.8645], ["Hf", 0.632, 0.3008, 0.8705], ["Hf", 0.993, 0.8169, 0.8063], ["O", 0.9409, 0.2505, 0.8003], ["O", 0.7703, 0.0768, 0.703], ["Hf", 0.9407, 0.6406, 0.8754], ["O", 0.636, 0.7953, 0.659], ["O", 0.9739, 0.4126, 0.8575], ["Hf", 0.8691, 0.3456, 0.9358], ["O", 0.1001, 0.8114, 0.9048], ["O", 0.181, 0.6617, 0.7126], ["O", 0.671, 0.9782, 0.8052], ["O", 0.2148, 0.2883, 0.909], ["O", 0.375, 0.17, 0.9599], ["Hf", 0.0773, 0.0552, 0.7444], ["O", 0.2623, 0.1133, 0.767], ["Hf", 0.7466, 0.3885, 0.7571], ["O", 0.4058, 0.5397, 0.7707], ["O", 0.2139, 0.0587, 0.8618], ["O", 0.8063, 0.6741, 0.959], ["Hf", 0.2849, 0.908, 0.8794]]}, "definitions": "The barrier for holes is the channel's valence edge less the insulator's, and that for electrons is the insulator's conduction edge less the channel's. By our own rule, the glass's valence edge passes over one filled level for every 20 anions, which in oxides usually puts it 0.2 to 0.7 eV under the highest, and with nitrogen can put it further. Its conduction edge passes over up to as many empty levels that are spread over fewer than ten atoms.", "run_times": ["r²SCAN and HSE06 on the channel's crystal (4 atoms): 11 s on 16 vCPUs (Intel Xeon).", "melt, quench and vibrations of the glass with PET-MAD, 6 runs (87 atoms): 2,039 to 2,196 s each on 4 vCPUs (AMD EPYC).", "r²SCAN relaxation of the glass in the DFT code, 6 runs (87 atoms): 123 to 295 s each on 16 vCPUs (AMD EPYC, Intel Xeon).", "levels of the glass in the DFT code, once with HSE06 and twice with dielectric-dependent PBE0, 6 runs (87 atoms): 292 to 955 s each on 16 vCPUs (AMD EPYC, Intel Xeon).", "melt and quench of the insulator on the channel with PET-MAD, 10 runs (293 atoms): 838 to 5,181 s each on 16 vCPUs (AMD EPYC, Intel Xeon).", "r²SCAN relaxation of the stack in the DFT code, 10 runs (383 atoms): 419 to 1,387 s each on 16 vCPUs (AMD EPYC, Intel Xeon)."]}